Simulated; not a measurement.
{"formula": "Li5GaS4", "space_group": "P2_1/m", "property": "electric field gradients and quadrupole couplings", "method": {"name": "r²SCAN", "program": "dft", "known_error": "In our tests on 74 crystals, 83 quadrupole couplings of various elements lay typically 10% from the measured ones, and within 25% four times in five, though small ones can be far off."}, "notes": ["The gradients are for atoms at rest. Vzz is the tensor's principal value of largest size. A coupling is the size of eQVzz/h, for the isotope's tabulated quadrupole moment Q (Stone, IAEA, INDC(NDS)-0833, 2021). A site's number counts its element's sites in the structure's order.", "The remaining notes are on the crystal's structure and ground state.", "The gap in r²SCAN is typically 20 to 30% too narrow, by our tests."], "caution": "Some of these results are doubtful; see the notes after them.", "values": {"sites": {"Li1": {"Vzz_1e21_V_per_m2": -0.061, "asymmetry": 0.52, "isotope": "7Li", "quadrupole_coupling_size_MHz": 0.059, "highest_NQR_line_MHz": 0.031}, "Li2": {"Vzz_1e21_V_per_m2": 0.062, "asymmetry": 0.65, "isotope": "7Li", "quadrupole_coupling_size_MHz": 0.06, "highest_NQR_line_MHz": 0.032}, "Li3": {"Vzz_1e21_V_per_m2": 0.06, "asymmetry": 0.82, "isotope": "7Li", "quadrupole_coupling_size_MHz": 0.058, "highest_NQR_line_MHz": 0.032}, "Li4": {"Vzz_1e21_V_per_m2": -0.061, "asymmetry": 0.83, "isotope": "7Li", "quadrupole_coupling_size_MHz": 0.059, "highest_NQR_line_MHz": 0.033}, "Ga": {"Vzz_1e21_V_per_m2": -0.96, "asymmetry": 0.37, "Vzz_axis": "towards a neighbouring S", "isotope": "69Ga", "quadrupole_coupling_size_MHz": 3.95, "highest_NQR_line_MHz": 2.02}, "S1": {"Vzz_1e21_V_per_m2": 9.29, "asymmetry": 0.09, "isotope": "33S", "quadrupole_coupling_size_MHz": 15.6, "highest_NQR_line_MHz": 7.81}, "S2": {"Vzz_1e21_V_per_m2": 9.37, "asymmetry": 0.19, "isotope": "33S", "quadrupole_coupling_size_MHz": 15.7, "highest_NQR_line_MHz": 7.91}, "S3": {"Vzz_1e21_V_per_m2": 8.89, "asymmetry": 0.06, "isotope": "33S", "quadrupole_coupling_size_MHz": 14.9, "highest_NQR_line_MHz": 7.47}}}, "structure": {"cell": {"a": 6.246, "b": 7.815, "c": 6.871, "beta": 90.67}, "sites": [["Li", "2a", 0, 0, 0], ["Li", "2e", 0.0085, 0.25, 0.4606], ["Li", "2e", 0.3448, 0.25, 0.8335], ["Li", "4f", 0.3549, 0.5134, 0.3337], ["Ga", "2e", 0.6287, 0.25, 0.1718], ["S", "2e", 0.2613, 0.25, 0.1733], ["S", "2e", 0.7527, 0.25, 0.8632], ["S", "4f", 0.2432, 0.5137, 0.669]], "relaxed_in": "r²SCAN", "starting_structure": "a calculated one from the Open Quantum Materials Database"}, "ground_state": {"method": "r²SCAN", "program": "dft", "energy_above_hull_meV_per_atom": 15, "magnetic_order": "none"}, "notes_on_the_results": {"notes": ["By Löwdin's projections, Ga's p orbital along the axis of Vzz holds 0.61 electrons, and the two across it 0.61 each on average. These counts move charge from anions to cations, so they compare only between sites with like neighbours, and to about 0.03 electron. In our tests an imbalance of under 0.2 electron followed the gradient poorly.", "Where the asymmetry is near 1, Vzz's sign and axis say little."]}, "run_times": {"this_property": ["r²SCAN single point with electric field gradients (20 atoms, 108 k-points): 7 s on 16 vCPUs (AMD EPYC).", "r²SCAN single point (20 atoms, 108 k-points): 12 s on 16 vCPUs (AMD EPYC).", "Together these used 5.1 vCPU-minutes."]}}